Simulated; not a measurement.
{"formula": "Sn3Sb8", "space_group": "R-3m", "property": "Mössbauer parameters", "of": {"nucleus": "121Sb"}, "method": {"name": "r²SCAN+rVV10", "program": "dft", "known_error": "In our tests its isomer shifts missed 16 measured ones by 0.5 mm/s on average, and its quadrupole couplings missed 83 measured ones of various elements, three of them Sb's, by 10% in the median."}, "notes": ["The parameters are for atoms at rest. Velocities are for the γ ray of 37.13 keV. The coupling is eQVzz, for the ground level's tabulated quadrupole moment Q of −543 mb (Stone, IAEA, INDC(NDS)-0833, 2021). A site's number counts its element's sites in the structure's order.", "The isomer shift is against InSb, from the density at the nucleus by a straight line that is fitted to the measured shifts of 16 sites. In our tests that line put InSb itself at +0.47 mm/s, and not at zero. How well it ranks similar crystals hasn't been tested.", "Spin–orbit coupling is left out, which can move the gradients at and beside Sn and Sb. In our tests it moved some heavy elements' by next to nothing, and Bi's in Bi₂Se₃ by over half."], "caution": "Some of these results are doubtful; see the notes after them.", "values": {"sites": {"Sb1": {"isomer_shift_mm_per_s": -2.17, "quadrupole_coupling_mm_per_s": 2.43, "Vzz_1e21_V_per_m2": -5.55, "asymmetry": 0, "Vzz_axis": "along c"}, "Sb2": {"isomer_shift_mm_per_s": -2.6, "quadrupole_coupling_mm_per_s": 2.26, "Vzz_1e21_V_per_m2": -5.15, "asymmetry": 0, "Vzz_axis": "along c"}, "Sb3": {"isomer_shift_mm_per_s": -0.58, "quadrupole_coupling_mm_per_s": -0.06, "Vzz_1e21_V_per_m2": 0.144, "asymmetry": 0, "Vzz_axis": "along c"}, "Sb4": {"isomer_shift_mm_per_s": -2.77, "quadrupole_coupling_mm_per_s": 2.37, "Vzz_1e21_V_per_m2": -5.42, "asymmetry": 0, "Vzz_axis": "along c"}}, "mean_isomer_shift_mm_per_s": -2.03}, "structure": {"cell": {"a": 4.37, "c": 59.207}, "sites": [["Sn", "3a", 0, 0, 0], ["Sn", "6c", 0, 0, 0.2763], ["Sb", "6c", 0, 0, 0.0919], ["Sb", "6c", 0, 0, 0.1795], ["Sb", "6c", 0, 0, 0.364], ["Sb", "6c", 0, 0, 0.451]], "relaxed_in": "r²SCAN+rVV10", "starting_structure": "a calculated one from the Alexandria database"}, "ground_state": {"method": "r²SCAN+rVV10", "program": "dft", "energy_above_hull_meV_per_atom": 13, "magnetic_order": "none"}, "notes_on_the_results": {"notes": ["At Sb1, a coarser mesh of k-points changes the quadrupole coupling by 0.15 mm/s.", "At Sb3, a coarser mesh of k-points changes the quadrupole coupling by 0.01 mm/s.", "By Löwdin's projections, Sb1's valence shell holds 1.73 s and 3.20 p electrons, of which the p orbital along the axis of Vzz holds 1.11 electrons, and the two across it 1.05 each on average; Sb2's valence shell holds 1.78 s and 3.19 p electrons, of which the p orbital along the axis of Vzz holds 1.11 electrons, and the two across it 1.04 each on average; Sb4's valence shell holds 1.79 s and 3.16 p electrons, of which the p orbital along the axis of Vzz holds 1.10 electrons, and the two across it 1.03 each on average. These counts move charge from anions to cations, so they compare only between sites with like neighbours, and to about 0.03 electron. In our tests an imbalance of under 0.2 electron followed the gradient poorly. In a few test crystals an s electron was worth about −19 mm/s of shift, and a p electron +1."]}, "run_times": {"this_property": ["r²SCAN+rVV10 single point with electric field gradients (11 atoms, 675 k-points): 12 s on 16 vCPUs (AMD EPYC).", "r²SCAN+rVV10 single point with electric field gradients (11 atoms, 242 k-points): 24 s on 4 vCPUs (AMD EPYC).", "r²SCAN+rVV10 single point (11 atoms, 361 k-points): 15 s on 16 vCPUs (AMD EPYC).", "Together these used 8.8 vCPU-minutes."]}}